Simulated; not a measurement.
{"material": "amorphous Mo₅₅B₁₇Ni₁₇Co₁₁", "nominal_atomic_percent": {"B": 17.0, "Co": 11.0, "Mo": 55.0, "Ni": 17.0}, "how_its_cells_were_made": "The learned potential PET-OMat-S 1.0 cooled 6 melts of about 100 atoms (starting temperature 3700 to 4100 K) at 100 to 110 K/ps, with its pressure corrected to DFT's, to 45% of their starting temperature, and then to 300 K in a few ps. VASP, in r²SCAN at one k-point, with collinear spin from a ferromagnetic start, then relaxed each glass's atoms and volume at 0 K. So fast a quench leaves more disorder than a real glass has, and the composition may really crystallise or unmix.", "cell": "Number 6 of 6. One cell's values scatter about the glass's.", "atoms_in_the_cell": {"B": 17, "Co": 11, "Mo": 55, "Ni": 17}, "structure": {"method": "A learned potential's quench, relaxed in r²SCAN by VASP.", "cubic_cell_side_angstrom": 10.822, "positions_angstrom": {"B": [[4.31, 5.95, 2.59], [3.62, 7.33, 7.95], [10.06, 5.24, 9.22], [9.05, 3.34, 6.28], [0.55, 9.2, 5.01], [4.08, 1.43, 2.32], [8.86, 10.41, 8.58], [10.07, 5.31, 7.27], [7.95, 0.04, 3.38], [0.5, 2.01, 2.36], [5.85, 2.64, 4.7], [3.34, 4.38, 9.91], [3.67, 9.11, 2.25], [6.68, 5.21, 8.53], [10.24, 5.15, 0.19], [6.72, 7.37, 0.4], [10.46, 8.49, 0.74]], "Co": [[2.31, 2.72, 9.58], [0.29, 0.32, 1.36], [6.78, 6.38, 6.78], [5.63, 1.65, 6.76], [1.17, 4.83, 10.21], [8.78, 5.24, 5.78], [2.47, 4.63, 8.01], [2.19, 10.71, 8.13], [4.74, 5.65, 7.78], [2.39, 2.41, 1.48], [10.12, 8.77, 8.25]], "Mo": [[1.69, 0.27, 5.6], [8.75, 7.43, 1.64], [9.03, 4.63, 1.87], [6.5, 5.94, 2.18], [0.7, 6.49, 1.63], [4.63, 3.61, 2.88], [0.34, 8.84, 2.78], [6.39, 1.4, 2.55], [8.37, 1.61, 7.66], [6.63, 3.89, 6.53], [3.93, 3.79, 5.83], [5.21, 5.64, 4.81], [2.49, 2.19, 7.09], [5.38, 5.2, 10.49], [8.2, 8.75, 10.05], [9.91, 6.08, 3.76], [6.77, 0.71, 10.8], [8.94, 9.1, 4.25], [10.08, 3.31, 4.04], [0.89, 6.47, 8.1], [8.96, 1.99, 1.86], [4.55, 2.65, 0.33], [8.0, 5.67, 10.39], [4.52, 10.57, 0.71], [0.77, 4.6, 5.81], [2.01, 8.64, 6.85], [2.14, 0.49, 10.53], [2.9, 6.26, 6.07], [8.7, 6.81, 8.14], [10.4, 0.53, 3.85], [4.11, 1.27, 4.71], [2.91, 6.64, 9.94], [7.78, 8.88, 6.89], [6.7, 9.09, 2.06], [4.53, 7.59, 0.83], [0.15, 0.92, 8.55], [3.05, 9.08, 4.51], [1.81, 2.56, 4.19], [2.37, 5.06, 3.59], [8.92, 10.2, 1.5], [8.05, 1.49, 5.07], [3.86, 9.18, 9.18], [2.01, 8.93, 0.74], [10.25, 7.42, 6.04], [7.4, 3.96, 3.82], [10.04, 10.33, 6.46], [6.34, 10.41, 8.25], [0.17, 3.4, 8.28], [5.01, 8.13, 6.38], [2.31, 0.16, 2.69], [6.34, 10.17, 5.09], [7.33, 7.2, 4.51], [6.74, 2.89, 9.28], [4.39, 0.98, 8.99], [5.96, 7.55, 9.04]], "Ni": [[8.57, 4.24, 8.13], [0.71, 4.01, 1.92], [6.91, 3.5, 1.06], [10.57, 9.96, 10.25], [5.03, 7.88, 3.53], [4.49, 3.4, 8.45], [1.28, 7.2, 4.49], [1.36, 8.65, 9.26], [3.08, 4.99, 1.13], [10.68, 2.02, 6.12], [2.81, 7.32, 2.66], [4.83, 10.35, 3.2], [10.35, 7.09, 10.19], [9.12, 0.99, 10.23], [0.33, 2.37, 0.12], [9.11, 3.4, 10.37], [4.11, 10.51, 6.67]]}}, "density": {"method": "The volume that VASP's r²SCAN gave after the learned potential's quench.", "known_error": "Against 31 measured amorphous metals it was 3% high on average, and its root-mean-square error in a change was 9%.", "g_per_cm3": 9.31}}